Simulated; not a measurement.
{"formula": "MnIn2PuO8", "space_group": "Cmmm", "property": "band gap", "method": {"name": "HSE06, without phonons or spin–orbit coupling", "program": "dft", "known_error": "We have no test on such magnets, and in our tests on four magnetic dioxides of actinides HSE06 missed the measured gap by 0.3 eV on average."}, "notes": ["The least direct gap is taken within one spin.", "HSE06's band edges were sought on its k-mesh, at points where the ground state's bands lie at or near their edges, and where its own levels pointed to a narrower gap. So a place that symmetry doesn't fix is usually taken from those bands, and is only rough.", "HSE06 can hold up moments and open a false gap in a compound that is really a metal, as many with one d electron or a mixed valence are.", "Spin–orbit coupling, which is left out, splits a partly filled f shell, and may change this gap markedly.", "Coordinates of k are in the reciprocal axes of the conventional cell.", "The remaining notes are on the crystal's structure and ground state.", "A partly filled 5f shell has several states in r²SCAN, and a calculation can end in one that is up to 0.1 eV per atom above the lowest, with another gap and another ranking of the magnetic orders.", "r²SCAN puts the filled 5f levels of plutonium too high and the empty ones too low, so the real gap may be much wider than r²SCAN's, as it was by 1.5 to 2 eV in our tests of three dioxides.", "r²SCAN can choose the wrong magnetic order, or give one to a crystal that really has none."], "caution": "The crystal's structure or ground state is in some doubt; see the notes after the results.", "structure": {"cell": {"a": 6.694, "b": 6.903, "c": 6.376}, "sites": [["Mn", "2a", 0, 0, 0], ["In", "4l", 0, 0.5, 0.2348], ["Pu", "2d", 0, 0, 0.5], ["O", "4g", 0.2808, 0, 0], ["O", "4h", 0.3031, 0, 0.5], ["O", "8n", 0, 0.1784, 0.2342]], "relaxed_in": "r²SCAN", "starting_structure": "a calculated one from the Alexandria database"}, "values": {"band_gap_eV": 1.89, "gap_type": "indirect", "valence_top_at": "near k = (0, 0.33, 0.17)", "conduction_bottom_at": "zone-boundary point k = (0, 1, 0.5)", "least_direct_gap_eV": 1.92, "least_direct_gap_at": "zone-boundary point k = (0, 1, 0.5)", "band_gap_with_spin_orbit_eV": null}, "ground_state": {"method": "r²SCAN", "program": "dft", "energy_above_hull_meV_per_atom": 99, "band_gap_eV": 0.49, "band_gap_with_spin_orbit_eV": 0.52, "magnetic_order": "ferromagnetic"}, "notes_on_the_results": {"notes": ["Both edges belong to the majority spin.", "HSE06 with spin–orbit coupling isn't set up here for magnets. The change that the coupling makes in r²SCAN would leave a gap of 1.92 eV, but what it does to this partly filled shell there needn't hold in HSE06.", "The remaining notes are on the crystal's structure and ground state.", "The ground state's moments on plutonium are the spins alone, without the orbital moments that spin–orbit coupling brings. The real moments on plutonium, and their order, may be quite different, or they may vanish."]}, "run_times": {"this_property": ["HSE06 single point with band energies, 2 runs (12 atoms, 54 k-points, bands at 6 k-points, spin-polarised): 91 s to 1.8 min each on 16 vCPUs (AMD EPYC).", "PBEsol+U single point, 10 runs (12 atoms, 3×3×3 k-mesh, spin-polarised): 5 to 29 s each on 4 vCPUs (AMD EPYC), summing to 2.0 min.", "PBEsol+U search for the lowest filling of the orbitals (12 atoms, 3×3×3 k-mesh, spin-polarised, light settings): 53 s on 4 vCPUs (AMD EPYC).", "Together these used 64 vCPU-minutes."]}}